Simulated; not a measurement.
{"material": "amorphous SiO₂/largely crystalline HfO₂ with an oxide layer of 75% Mg and 25% B", "family": "dipole layers between amorphous silica and largely crystalline hafnia", "design": {"dopant": "Mg", "codopant": "B", "share": 25}, "added_cations_1e14_per_cm2": {"B": 1.81, "Mg": 5.44}, "method": "Learned potentials made this structure. NEP89 quenched the two films, and PET-MAD relaxed them, and then, with every mass set to 25 u, melted the middle of the stack at 5000 K, held it at 3200 K for 4.5 ps, cooled it to 1400 K in 9 ps and then to 100 K, and relaxed it. r²SCAN at 500 eV (PAW, Γ point, dipole correction) then relaxed it for up to 12 steps, towards 0.12 eV/Å. Atoms tagged 0 stayed where the potentials put them, and those tagged 2 moved as one body. The undoped stacks' and crystalline oxides' values were calculated beforehand in the DFT code, with the same PAW files. A threshold shift is the vacuum step of a blank, which is the same stack with a layer of HfO₂, less this stack's.", "check_against_measurements": "This method missed its check: for six elements, differences between mean shifts were 0.32 V off, where 0.25 was allowed and predicting no change gives 0.44. That supports a large change's direction, and not its size. The other quantities are unchecked.", "limits": "There is no silicon channel, gate metal or fixed charge, and the layer was put at the interface by hand. The potentials have no explicit long-range electrostatics. PET-MAD's energies favour large dipoles more than r²SCAN's do, so it probably exaggerates differences between layers. The slab's free faces can set its gap. The melt's height is fixed by an assumed volume for each oxide, which the added thickness mostly repeats.", "note": "This is one small glass. Its step scatters from glass to glass by 0.6 to 1.2 V, depending on the layer, so only the mean of many is a prediction. A state's shares are as the DFT code divides it among the atoms, and another division would give other shares.", "zero_of_the_shifts": "The blank only adds HfO₂ to HfO₂, which should shift nothing, yet its vacuum step lies 0.26 ± 0.05 V from that of the stack with no layer, for an unknown cause. So the zero of these shifts is unsure by about that much, and those from the blank were mostly more negative than the measured ones. This layer's mean shift is negative from the blank and positive from the stack with no layer, so the calculation doesn't show which way it moves a threshold.", "threshold_shift_of_all_cells_V": {"mean": -0.248, "standard_error": 0.075, "cells": 127, "mean_from_the_stack_with_no_layer": 0.017}, "r2SCAN": {"vacuum_step_hafnia_less_silica_eV": -2.833, "slab_gap_eV": 3.055, "highest_filled_state_shares": {"O": 0.95, "Si": 0.04, "Hf": 0.0, "Mg": 0.01, "B": 0.0}, "lowest_empty_state_shares": {"O": 0.39, "Si": 0.0, "Hf": 0.61, "Mg": 0.0, "B": 0.0}, "threshold_shift_V": 1.215, "largest_force_left_eV_per_angstrom": 0.059, "dopants": {"B": {"effective_coordination_number": 2.99, "oxygen_bond_angstrom": 1.38, "share_of_its_oxygens_on_Si": 0.5, "share_of_its_oxygens_on_Hf": 0.33}, "Mg": {"effective_coordination_number": 4.43, "oxygen_bond_angstrom": 2.051, "share_of_its_oxygens_on_Si": 0.5, "share_of_its_oxygens_on_Hf": 0.6}}, "Si_O_Si_bridges": 40, "oxygens_on_one_Si": 16, "O_O_bonds": 0}, "structure_from_the_learned_potentials": {"cell_angstrom": [10.5, 10.5, 28.0], "elements": "O O O O Si O Si O O O O O Si O O Si Si Si O Si Si O O O Si O Si O O Si O O O Si O O O O O Si Si O O Si O O O O O Si Si O O O O O O Si Si O Si O O O Si Si O O Si O O Si O O Hf Hf O O O O O O O O O Hf Hf O Hf O Hf Hf Hf Hf O O Hf O Hf O O O O O O O O Hf Hf O Hf Hf Hf O O O Hf O O O O O O Hf O Hf O O O O O O Hf Hf O O O Hf O O O O Hf Hf O O Mg O O Mg Mg B O Mg Mg O Mg O O B O", "tags": "10110000110111101011100100001110110111110001000101110100000011100101001011211212112221121211122221221211121222221122222121121111121221211112221211111111111111111", "positions_angstrom": [[0.964, 9.218, 9.882], [8.443, 6.073, 7.703], [5.003, 5.999, 10.206], [4.866, 1.138, 9.67], [9.724, 2.888, 8.185], [2.887, 0.908, 7.889], [4.263, 3.494, 6.857], [10.034, 6.24, 5.693], [9.838, 6.69, 10.133], [2.947, 3.408, 12.492], [4.219, 4.968, 6.19], [7.578, 5.396, 9.92], [3.529, 1.799, 9.094], [2.629, 4.743, 10.165], [9.078, 6.397, 15.292], [7.697, 0.242, 5.714], [2.156, 3.473, 11.071], [8.454, 5.959, 6.07], [5.579, 10.399, 11.938], [10.34, 7.431, 15.415], [5.926, 0.875, 13.16], [3.634, 6.554, 8.052], [2.22, 6.694, 5.887], [0.552, 3.273, 11.455], [1.938, 1.7, 6.803], [7.77, 4.581, 5.48], [6.352, 8.117, 5.974], [4.83, 7.526, 5.83], [8.446, 3.325, 11.492], [5.136, 10.218, 10.399], [9.748, 1.216, 12.302], [3.028, 2.708, 6.101], [8.916, 8.956, 8.992], [9.038, 5.682, 9.198], [8.655, 2.882, 6.997], [9.486, 1.954, 9.546], [1.46, 8.614, 12.205], [2.524, 4.622, 15.064], [2.471, 2.096, 10.263], [9.689, 2.346, 11.127], [7.491, 9.409, 8.357], [9.236, 10.458, 5.271], [0.541, 7.594, 7.788], [2.257, 8.692, 10.833], [6.641, 9.567, 5.242], [3.904, 3.24, 8.449], [10.012, 4.357, 8.819], [6.443, 9.658, 9.608], [6.643, 8.289, 7.557], [3.482, 6.068, 9.641], [7.283, 3.589, 12.571], [3.656, 9.514, 10.507], [7.672, 0.173, 7.348], [6.818, 7.306, 11.68], [0.144, 10.117, 7.556], [0.609, 8.67, 5.387], [5.844, 3.1, 6.686], [0.024, 8.908, 8.636], [0.727, 7.261, 6.188], [7.322, 1.73, 5.162], [6.442, 5.908, 10.942], [0.236, 4.31, 14.471], [2.628, 7.218, 10.328], [1.306, 0.767, 5.63], [0.179, 10.134, 5.925], [5.964, 7.359, 15.42], [0.671, 2.4, 7.603], [6.352, 4.824, 12.147], [3.73, 6.478, 6.454], [7.495, 7.1, 5.428], [6.262, 2.345, 12.613], [7.357, 3.101, 6.069], [10.175, 3.469, 17.042], [4.269, 3.098, 16.153], [7.41, 7.118, 22.41], [0.855, 3.531, 18.693], [6.919, 7.285, 16.759], [8.558, 1.869, 22.838], [4.683, 1.085, 14.221], [8.884, 3.62, 21.025], [7.542, 1.801, 18.829], [2.318, 8.913, 18.965], [3.308, 5.365, 22.835], [0.91, 3.616, 20.832], [0.871, 8.868, 22.79], [8.969, 1.688, 17.189], [8.951, 4.453, 15.568], [8.56, 8.867, 22.838], [3.654, 1.904, 17.676], [6.159, 3.621, 20.825], [3.73, 8.948, 17.47], [3.345, 2.671, 14.278], [1.078, 7.259, 18.694], [7.411, 3.619, 22.411], [3.314, 8.872, 22.834], [6.118, 8.87, 22.779], [4.75, 8.871, 21.304], [7.075, 0.205, 14.058], [10.002, 8.869, 21.316], [3.313, 1.869, 22.834], [7.704, 5.369, 19.059], [3.63, 3.619, 21.017], [10.287, 0.078, 17.279], [2.863, 6.948, 17.42], [2.47, 0.08, 17.018], [3.634, 7.119, 21.025], [2.622, 3.956, 17.9], [4.75, 1.871, 21.304], [7.413, 0.117, 22.411], [0.869, 1.87, 22.792], [10.001, 1.87, 21.317], [2.163, 3.617, 22.414], [6.532, 0.032, 18.708], [1.766, 1.638, 14.572], [8.883, 7.122, 21.019], [6.113, 5.37, 22.782], [2.163, 7.119, 22.415], [6.16, 7.117, 20.823], [0.912, 7.122, 20.831], [5.2, 5.253, 18.374], [3.633, 0.121, 21.018], [9.559, 1.448, 15.206], [4.978, 8.647, 15.784], [2.168, 0.118, 22.416], [8.588, 8.508, 12.693], [6.666, 7.019, 18.721], [7.604, 3.474, 16.856], [10.158, 1.838, 19.137], [4.976, 0.261, 17.356], [0.866, 5.373, 22.783], [10.311, 8.839, 19.247], [8.556, 5.371, 22.834], [4.747, 5.368, 21.306], [3.784, 5.184, 16.73], [6.117, 1.872, 22.778], [5.04, 8.707, 19.003], [0.259, 5.427, 19.132], [6.68, 3.712, 18.667], [7.628, 0.019, 16.953], [8.886, 0.119, 21.025], [0.912, 0.118, 20.835], [6.161, 0.118, 20.825], [1.098, 0.071, 18.77], [9.997, 5.372, 21.31], [6.756, 7.688, 14.051], [10.444, 7.6, 17.062], [10.154, 7.992, 11.532], [2.158, 1.785, 18.987], [10.264, 8.974, 14.909], [8.952, 10.27, 13.678], [6.003, 10.426, 15.649], [7.404, 7.839, 12.808], [7.975, 3.847, 14.011], [0.099, 2.396, 13.754], [0.774, 0.184, 15.55], [7.609, 8.798, 18.947], [9.044, 9.022, 17.588], [5.074, 6.017, 15.453], [1.12, 6.522, 14.912], [1.286, 5.154, 14.779], [4.995, 2.165, 19.107]]}, "structure_after_r2SCAN": {"cell_angstrom": [10.5, 10.5, 28.0], "elements": "O O O O Si O Si O O O O O Si O O Si Si Si O Si Si O O O Si O Si O O Si O O O Si O O O O O Si Si O O Si O O O O O Si Si O O O O O O Si Si O Si O O O Si Si O O Si O O Si O O Hf Hf O O O O O O O O O Hf Hf O Hf O Hf Hf Hf Hf O O Hf O Hf O O O O O O O O Hf Hf O Hf Hf Hf O O O Hf O O O O O O Hf O Hf O O O O O O Hf Hf O O O Hf O O O O Hf Hf O O Mg O O Mg Mg B O Mg Mg O Mg O O B O", "tags": "10110000110111101011100100001110110111110001000101110100000011100101001011211212112221121211122221221211121222221122222121121111121221211112221211111111111111111", "positions_angstrom": [[0.956, 9.186, 9.9], [8.443, 6.073, 7.703], [5.014, 6.009, 10.218], [4.906, 1.157, 9.626], [9.724, 2.888, 8.185], [2.887, 0.908, 7.889], [4.263, 3.494, 6.857], [10.034, 6.24, 5.693], [9.847, 6.68, 10.125], [3.067, 3.486, 12.392], [4.219, 4.968, 6.19], [7.579, 5.384, 9.882], [3.55, 1.795, 9.073], [2.629, 4.774, 10.092], [9.28, 6.449, 15.085], [7.697, 0.242, 5.714], [2.222, 3.503, 11.004], [8.454, 5.959, 6.07], [5.587, 10.442, 11.897], [10.546, 7.475, 15.204], [6.049, 0.943, 13.048], [3.634, 6.554, 8.052], [2.22, 6.694, 5.887], [0.633, 3.308, 11.429], [1.938, 1.7, 6.803], [7.77, 4.581, 5.48], [6.352, 8.117, 5.974], [4.83, 7.526, 5.83], [8.553, 3.393, 11.419], [5.156, 10.241, 10.36], [9.869, 1.251, 12.221], [3.028, 2.708, 6.101], [8.918, 8.95, 8.985], [9.046, 5.681, 9.184], [8.655, 2.882, 6.997], [9.516, 1.936, 9.525], [1.537, 8.682, 12.211], [2.727, 4.694, 14.922], [2.508, 2.09, 10.259], [9.77, 2.384, 11.069], [7.491, 9.409, 8.357], [9.236, 10.458, 5.271], [0.541, 7.594, 7.788], [2.303, 8.724, 10.824], [6.641, 9.567, 5.242], [3.904, 3.24, 8.449], [10.012, 4.357, 8.819], [6.464, 9.663, 9.609], [6.643, 8.289, 7.557], [3.504, 6.098, 9.63], [7.386, 3.656, 12.484], [3.674, 9.55, 10.449], [7.672, 0.173, 7.348], [6.886, 7.383, 11.553], [0.144, 10.117, 7.556], [0.609, 8.67, 5.387], [5.844, 3.1, 6.686], [0.024, 8.908, 8.636], [0.727, 7.261, 6.188], [7.322, 1.73, 5.162], [6.477, 5.954, 10.9], [0.443, 4.365, 14.3], [2.662, 7.238, 10.351], [1.306, 0.767, 5.63], [0.179, 10.134, 5.925], [6.15, 7.396, 15.255], [0.671, 2.4, 7.603], [6.45, 4.916, 12.154], [3.73, 6.478, 6.454], [7.495, 7.1, 5.428], [6.354, 2.413, 12.479], [7.357, 3.101, 6.069], [10.392, 3.506, 16.844], [4.521, 3.186, 16.014], [7.638, 7.156, 22.196], [1.065, 3.569, 18.48], [7.126, 7.322, 16.576], [8.786, 1.907, 22.624], [4.856, 1.156, 14.162], [9.112, 3.658, 20.811], [7.753, 1.827, 18.638], [2.541, 8.955, 18.796], [3.536, 5.403, 22.621], [1.138, 3.654, 20.618], [1.099, 8.906, 22.576], [9.182, 1.729, 16.988], [9.162, 4.511, 15.385], [8.787, 8.905, 22.624], [3.865, 1.948, 17.482], [6.387, 3.659, 20.611], [3.939, 8.996, 17.303], [3.554, 2.77, 14.149], [1.303, 7.295, 18.484], [7.638, 3.657, 22.197], [3.542, 8.91, 22.62], [6.346, 8.908, 22.565], [4.978, 8.909, 21.09], [7.24, 0.288, 13.895], [10.23, 8.907, 21.102], [3.541, 1.907, 22.62], [7.936, 5.39, 18.853], [3.857, 3.657, 20.803], [10.499, 0.116, 17.076], [3.072, 6.986, 17.252], [2.681, 0.106, 16.825], [3.862, 7.157, 20.811], [2.832, 3.99, 17.712], [4.977, 1.909, 21.09], [7.641, 0.155, 22.197], [1.097, 1.908, 22.578], [10.229, 1.908, 21.103], [2.391, 3.655, 22.201], [6.767, 0.047, 18.504], [1.999, 1.733, 14.483], [9.11, 7.16, 20.806], [6.341, 5.408, 22.568], [2.391, 7.157, 22.201], [6.388, 7.155, 20.609], [1.14, 7.16, 20.617], [5.412, 5.322, 18.235], [3.861, 0.159, 20.804], [9.772, 1.491, 15.027], [5.157, 8.668, 15.636], [2.396, 0.156, 22.202], [8.697, 8.596, 12.528], [6.913, 7.047, 18.535], [7.83, 3.507, 16.681], [10.376, 1.871, 18.931], [5.184, 0.298, 17.198], [1.094, 5.411, 22.569], [10.534, 8.873, 19.03], [8.784, 5.409, 22.62], [4.975, 5.406, 21.092], [4.011, 5.241, 16.58], [6.345, 1.91, 22.564], [5.277, 8.748, 18.816], [0.479, 5.467, 18.928], [6.895, 3.739, 18.463], [7.837, 0.047, 16.748], [9.114, 0.157, 20.811], [1.14, 0.156, 20.621], [6.389, 0.156, 20.611], [1.314, 0.106, 18.557], [10.225, 5.41, 21.096], [6.92, 7.774, 13.905], [10.684, 7.619, 16.849], [10.256, 8.017, 11.452], [2.374, 1.822, 18.791], [10.427, 9.023, 14.745], [9.111, 10.342, 13.524], [6.189, 10.45, 15.481], [7.523, 7.922, 12.647], [8.105, 3.87, 13.916], [0.333, 2.445, 13.594], [0.988, 0.216, 15.345], [7.859, 8.829, 18.745], [9.27, 9.055, 17.347], [5.287, 6.038, 15.281], [1.327, 6.584, 14.685], [1.493, 5.215, 14.599], [5.199, 2.222, 18.908]]}, "run_times": ["melt and quench of 2 cells with the learned potential PET-MAD, 64 runs (161 atoms): 2,740 to 5,607 s each on 4 vCPUs (AMD EPYC, Intel Xeon).", "r²SCAN relaxation, 128 runs (161 atoms): 110 to 922 s each on 16 vCPUs (AMD EPYC, Intel Xeon).", "HSE06 single point, 4 runs (161 atoms): 529 to 701 s each on 16 vCPUs (AMD EPYC, Intel Xeon)."]}